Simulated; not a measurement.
{"formula": "BaTa2O6", "space_group": "Pmma", "property": "lattice thermal conductivity", "of": {"temperature_K": 300}, "method": {"name": "harmonic phonons by finite displacements in r²SCAN", "program": "Our DFT code for the forces and phonopy 4.13 for the interpolation, with our own scripts for the force constants and sums", "known_error": "In our tests of r²SCAN, 11 of 136 crystals with a measured structure had an imaginary mode, and in 7 crystals whose lowest mode was at 20i to 73i cm⁻¹, VASP's lay within 9 cm⁻¹ of it."}, "notes": ["Wavevectors q are in the reciprocal axes of the conventional cell.", "The values leave out spin–orbit coupling.", "The remaining notes are on the crystal's structure and ground state.", "In a wide-gap oxide of Ti, V, Nb, Ta, Mo or W, the gap in r²SCAN is typically 0 to 15% below the measured edge of absorption, by our tests."], "caution": "Some of these results are doubtful; see the notes after them.", "structure": {"cell": {"a": 10.467, "b": 3.922, "c": 6.194}, "sites": [["Ba", "2e", 0.25, 0, 0.1848], ["Ta", "4j", 0.0759, 0.5, 0.7151], ["O", "2b", 0, 0.5, 0], ["O", "2f", 0.25, 0.5, 0.8377], ["O", "4i", 0.0815, 0, 0.7205], ["O", "4j", 0.1083, 0.5, 0.3975]], "relaxed_in": "r²SCAN", "starting_structure": "a calculated one from the Open Quantum Materials Database"}, "values": {"conductivity_W_per_m_K": null}, "ground_state": {"method": "r²SCAN", "program": "our DFT code", "energy_above_hull_meV_per_atom": 24, "magnetic_order": "none"}, "notes_on_the_results": {"notes": ["No conductivity was calculated, since the Boltzmann equation needs every phonon to be real.", "There are imaginary modes at 8 of the 8 wavevectors that were calculated. The lowest calculated mode is 102i cm⁻¹ at q = (0, 1/2, 1/2). It has 87% of its kinetic energy on O and 12% on Ba. O moves furthest. So the crystal would distort at 0 K, unless zero-point motion prevents it. Heat can make such a structure stable, which harmonic phonons can't show.", "The remaining notes are on the crystal's structure and ground state.", "The crystal lies 24 meV per atom above another structure of this formula, one built by analogy with a form of BaNb₂O₆, in space group Pbam."]}, "run_times": {"this_property": ["Our DFT code, r²SCAN single point, 21 runs (18 atoms, 64 k-points): 19 to 35 s each on 4 vCPUs (AMD EPYC), summing to 11 min.", "Our DFT code, r²SCAN single point, 63 runs (36 atoms, 32 k-points): 11 to 23 s each on 16 vCPUs (AMD EPYC), summing to 18 min.", "Our DFT code, r²SCAN DFPT permittivity and Born charges with their ground state (18 atoms, 40 k-points, further k-points of its own for the field's response): 27 s on 16 vCPUs (AMD EPYC).", "phonopy, phonon spectrum and thermal properties from given force constants (18 atoms): 6 s on 4 vCPUs (AMD EPYC).", "phonopy, phonon density of states from given force constants (18 atoms): 3 s on 4 vCPUs (AMD EPYC).", "Together these used 5.6 vCPU-hours."]}}